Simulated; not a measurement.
{"material": "ScZn₁₂ on GaAs(110)", "family": "metallic compounds on III–V and II–VI semiconductors", "design": {"semiconductor": "GaAs", "face": "(110)", "contact": "ScZn12"}, "name": "ScZn₁₂ on GaAs(110)", "semiconductor": "GaAs", "semiconductor_face": "(110)", "contact": "ScZn12", "contact_structure": "relaxed from COD 1527690", "contact_space_group": "I4/mmm", "spin": "none, so any magnetic order is left out", "terminating_element": null, "segregated_element": null, "method": "Periodic cells of alternating semiconductor and contact, each with two interfaces and its own orientation of the contact, which takes the strain. The learned potential PET-MAD chose each cell's endings and arrangement. Our DFT code then relaxed all but the semiconductor's middle in r²SCAN (PAW, 480 eV). A barrier joins r²SCAN's Fermi level to the bulk's HSE06 band edges through the electrostatic potential in that middle, with spin–orbit coupling in the valence edge. It and the interface energy are means of the cell's two interfaces. The interface energy is against the bulk semiconductor and the strained contact, whose strain energy is the learned potential's, at the chemical potentials given, and against the pure element for any added atoms. A relaxation has settled once its forces are under 0.12 eV/Å and the next step promises under 0.03 eV, or once they are under 0.35 eV/Å and two steps have gained under 0.03 eV.", "check_against_measurements": {"summary": "This method failed its comparison with measurements on such contacts. Against 47 published barriers of cleanly laid contacts on III–V crystals, nearly all pure metals and two on an antimony-covered face, it was 0.30 eV off (root mean square), and 0.19 eV too low on average. The difference between two contacts on one crystal was 0.22 eV off, which is worse than the 0.17 eV of predicting none, though the difference between two semiconductors under one metal did beat that. These compounds, the ordered alloys and interface energies are unchecked. So these values are this method's, and aren't known to be a real contact's.", "properties": {}}, "notes": ["with one cell, the barrier is that of the arrangement found, and another search could give a different one", "arsenic's chemical potential is against its layers as r²SCAN relaxed them, which lie much further apart than in grey arsenic", "every interface is clean and at 0 K; the search lets the outer 3 to 4 Å of each crystal mix, which for a reactive metal can take up most or all of the contact, as that may be only 11 Å thick", "the search is short and can miss the lowest arrangement, and the barriers have no image lowering or band bending", "the k-mesh is shifted to leave out the zone's centre, so states at a band's very edge aren't sampled; a negative barrier means that the Fermi level lies in the band, and its size is rough", "VASP supplied the band edges' small steps from the k-mesh to the true extrema, and the spin–orbit shift"], "electron_barrier_eV": 0.52, "hole_barrier_eV": 0.71, "hse06_band_gap_eV": 1.23, "interface_energy_J_per_m2": 0.62, "values_are": "means over the cells", "cells_without_a_result": 0, "barrier_standard_error_eV": 0.14, "barrier_standard_error_is": "from the 0.14 eV by which such a contact's cells usually scatter", "chemical_potentials_against_the_elements_eV": {"Ga": -0.45, "As": -0.45, "Sc": -1.1, "Zn": -0.09}, "cells": [{"contact_face": "(101)", "contact_strains_percent": [4.9, -0.4], "area_angstrom2": 91.0, "formula": "As56Ga55Sc10Zn77", "electron_barrier_eV": 0.52, "hole_barrier_eV": 0.71, "interface_energy_J_per_m2": 0.62, "k_mesh": [4, 2, 1], "largest_force_eV_per_angstrom": 0.072, "relaxation_settled": true, "thickest_mixed_layer_angstrom": 1.2, "contact_atoms": 87, "contact_atoms_over_3.6_angstrom_from_the_semiconductors": 59, "structure_from_the_learned_potential": {"lattice_angstrom": [[4.01, 5.671, 0.0], [-12.029, 5.671, 0.0], [-4.249, 1.053, 42.734]], "species": ["Zn", "Zn", "Zn", "Zn", "Zn", "Zn", "Zn", "Zn", "Zn", "Zn", "Zn", "Zn", "Zn", "Zn", "Zn", "Zn", "Zn", "Zn", "Zn", "Zn", "Sc", "Sc", "Zn", "Zn", "Zn", "Ga", "Zn", "As", "As", "As", "Sc", "As", "Ga", "Ga", "As", "Ga", "As", "Ga", "Ga", "As", "As", "Ga", "As", "As", "As", "Ga", "Ga", "As", "Ga", "Ga", "Ga", "Ga", "Ga", "Ga", "As", "As", "As", "As", "Ga", "As", "Ga", "As", "Ga", "As", "Ga", "As", "Ga", "As", "Ga", "As", "Ga", "As", "Ga", "As", "Ga", "As", "Ga", "As", "Ga", "As", "Ga", "As", "Ga", "As", "Ga", "As", "Ga", "As", "Ga", "As", "Ga", "As", "Ga", "As", "Ga", "As", "Ga", "As", "Ga", "As", "Ga", "As", "Ga", "As", "Ga", "As", "Ga", "As", "Ga", "As", "Ga", "As", "Ga", "As", "As", "As", "As", "As", "Ga", "Ga", "Ga", "Ga", "Ga", "Ga", "Ga", "Ga", "As", "As", "As", "As", "As", "Ga", "Ga", "As", "As", "Ga", "As", "Ga", "Sc", "Zn", "Sc", "Sc", "Zn", "Zn", "Zn", "Zn", "Zn", "Zn", "Zn", "Zn", "Zn", "Zn", "Zn", "Zn", "Zn", "Zn", "Zn", "Zn", "Zn", "Zn", "Zn", "Zn", "Zn", "Zn", "Sc", "Sc", "Zn", "Zn", "Zn", "Zn", "Zn", "Zn", "Zn", "Zn", "Zn", "Zn", "Zn", "Zn", "Zn", "Zn", "Zn", "Zn", "Zn", "Zn", "Zn", "Zn", "Zn", "Zn", "Zn", "Zn", "Sc", "Sc", "Zn", "Zn", "Zn", "Zn", "Zn", "Zn"], "cartesian_positions_angstrom": [[-9.879, 5.565, -19.123], [-3.819, 2.726, -19.116], [0.64, 4.039, -18.856], [-5.386, 6.817, -18.812], [-3.407, 5.124, -18.32], [-9.446, 7.912, -18.158], [-5.936, 3.852, -18.117], [-7.154, 9.096, -18.114], [-1.088, 6.292, -18.156], [0.091, 1.204, -18.075], [-4.483, 9.39, -18.093], [1.573, 6.537, -18.084], [-1.584, 3.336, -17.758], [-7.558, 6.16, -17.521], [-3.213, 7.402, -17.272], [2.886, 4.652, -17.014], [-5.06, 5.436, -16.367], [-5.684, 8.026, -16.308], [1.068, 2.83, -16.248], [0.28, 5.221, -16.318], [-10.034, 5.414, -16.115], [-4.088, 2.67, -16.008], [-2.316, 5.302, -15.959], [-8.231, 8.196, -15.846], [-7.358, 3.852, -15.749], [-0.417, 0.936, -15.397], [-0.946, 3.577, -14.801], [-2.191, 7.643, -14.408], [-9.839, 7.262, -14.095], [-2.429, 1.587, -14.099], [2.065, 4.535, -14.075], [-5.978, 7.157, -14.021], [-3.927, 5.743, -14.025], [-7.87, 5.579, -14.057], [0.06, 4.224, -12.2], [-2.013, 8.604, -12.092], [-8.069, 9.998, -12.147], [-6.046, 8.6, -12.01], [-1.983, 2.837, -11.984], [-3.953, 4.32, -12.022], [-8.035, 4.331, -11.958], [-9.977, 8.419, -11.801], [-1.976, 7.112, -10.114], [-2.006, 1.397, -10.022], [-6.014, 7.133, -10.028], [-0.0, 5.65, -10.12], [-8.068, 11.274, -10.049], [-10.041, 6.982, -9.909], [-4.001, 5.731, -10.02], [-7.975, 5.675, -9.946], [-1.971, 8.489, -8.044], [-2.009, 2.836, -8.018], [-6.011, 8.514, -8.007], [-10.048, 8.52, -7.992], [-0.014, 4.268, -8.062], [-4.0, 4.272, -8.037], [-8.03, 9.91, -8.016], [-7.994, 4.228, -7.99], [-8.019, 5.671, -6.015], [-6.015, 7.088, -6.015], [-4.01, 5.671, -6.015], [-2.005, 7.088, -6.015], [0.0, 0.0, -6.015], [-10.024, 7.088, -6.015], [0.0, 5.671, -6.015], [-2.005, 1.418, -6.015], [-6.015, 8.506, -4.01], [-8.019, 4.253, -4.01], [-6.015, 2.835, -4.01], [-4.01, 4.253, -4.01], [2.005, 2.835, -4.01], [-8.019, 9.924, -4.01], [-2.005, 2.835, -4.01], [0.0, 4.253, -4.01], [-8.019, 5.671, -2.005], [-6.015, 7.088, -2.005], [-4.01, 5.671, -2.005], [-2.005, 7.088, -2.005], [-12.029, 5.671, -2.005], [-10.024, 7.088, -2.005], [0.0, 5.671, -2.005], [-2.005, 1.418, -2.005], [-6.015, 8.506, 0.0], [-8.019, 4.253, 0.0], [-6.015, 2.835, 0.0], [-4.01, 4.253, 0.0], [2.005, 2.835, 0.0], [-8.019, 9.924, 0.0], [-2.005, 2.835, 0.0], [0.0, 4.253, 0.0], [-8.019, 5.671, 2.005], [-6.015, 7.088, 2.005], [-4.01, 5.671, 2.005], [-2.005, 7.088, 2.005], [0.0, 0.0, 2.005], [-10.024, 7.088, 2.005], [0.0, 5.671, 2.005], [-2.005, 1.418, 2.005], [-6.015, 8.506, 4.01], [-8.019, 4.253, 4.01], [-6.015, 2.835, 4.01], [-4.01, 4.253, 4.01], [-10.024, 8.506, 4.01], [-8.019, 9.924, 4.01], [-2.005, 2.835, 4.01], [0.0, 4.253, 4.01], [-8.019, 5.671, 6.015], [-6.015, 7.088, 6.015], [-4.01, 5.671, 6.015], [-2.005, 7.088, 6.015], [0.0, 0.0, 6.015], [-10.024, 7.088, 6.015], [0.0, 5.671, 6.015], [-2.005, 1.418, 6.015], [-8.008, 4.23, 8.009], [-0.021, 4.201, 8.017], [-8.023, 9.953, 8.032], [-4.011, 4.28, 8.048], [-6.026, 8.522, 8.007], [-1.985, 8.517, 7.995], [-10.01, 8.509, 8.015], [-2.044, 2.804, 8.038], [-8.032, 11.454, 9.977], [-8.009, 5.652, 9.979], [-4.042, 5.715, 10.039], [0.037, 5.517, 10.069], [-1.948, 7.049, 9.995], [-6.048, 7.15, 10.056], [-9.972, 7.117, 10.04], [-2.094, 1.428, 10.081], [-8.134, 10.19, 12.074], [-1.718, 8.401, 11.987], [-6.238, 8.635, 12.055], [-8.099, 4.355, 12.095], [-0.013, 4.018, 12.115], [-9.847, 8.377, 12.18], [-3.988, 4.515, 12.215], [-2.175, 2.7, 12.227], [-4.05, 7.271, 13.169], [-9.133, 6.06, 13.689], [-0.006, 1.593, 13.793], [-6.227, 4.468, 14.097], [-1.318, 7.176, 14.151], [-6.619, 7.493, 14.234], [-0.122, 4.955, 14.334], [-7.234, 10.109, 14.476], [1.216, 7.168, 14.367], [-9.099, 8.274, 14.946], [-3.05, 5.283, 14.966], [2.425, 5.106, 15.321], [-4.78, 9.402, 15.465], [-1.755, 3.393, 15.844], [-2.944, 7.702, 15.91], [-5.147, 6.394, 15.971], [-7.871, 6.182, 15.999], [-4.308, 3.14, 15.942], [-10.44, 6.195, 16.042], [0.818, 3.301, 16.075], [-0.826, 5.822, 16.662], [-6.976, 8.654, 16.668], [-0.741, 1.328, 16.831], [-6.474, 4.29, 17.048], [1.683, 5.157, 18.033], [-4.307, 8.06, 18.082], [-3.563, 5.086, 18.152], [-9.542, 7.903, 18.233], [-0.555, 3.581, 18.148], [-6.541, 6.509, 18.141], [-1.506, 7.912, 18.057], [-7.712, 10.739, 18.0], [-2.87, 2.112, 18.066], [-8.988, 4.941, 18.017], [-0.711, 5.875, 19.366], [-6.787, 8.748, 19.347], [-6.11, 4.382, 19.771], [-0.144, 1.526, 19.833], [-2.695, 7.308, 20.226], [-8.751, 10.176, 20.255], [-5.27, 6.902, 20.281], [0.728, 4.016, 20.307], [-4.269, 2.608, 20.273], [-10.315, 5.467, 20.204], [-1.837, 3.58, 20.29], [-7.857, 6.387, 20.296], [-4.424, 9.366, 20.745], [1.566, 6.508, 20.846], [-3.79, 5.013, 21.174], [-9.816, 7.825, 21.219], [-11.736, 5.947, 22.456], [-5.703, 3.099, 22.417], [-0.992, 5.803, 22.493], [-6.982, 8.661, 22.39], [2.033, 4.374, 22.464], [-3.951, 7.248, 22.416], [-3.003, 2.957, 22.445], [-9.112, 5.694, 22.418], [-0.216, 2.828, 22.5], [-6.221, 5.659, 22.386]]}, "structure_relaxed_in_r2scan": {"lattice_angstrom": [[4.01, 5.671, 0.0], [-12.029, 5.671, 0.0], [-4.267, 1.048, 42.758]], "species": ["Zn", "Zn", "Zn", "Zn", "Zn", "Zn", "Zn", "Zn", "Zn", "Zn", "Zn", "Zn", "Zn", "Zn", "Zn", "Zn", "Zn", "Zn", "Zn", "Zn", "Sc", "Sc", "Zn", "Zn", "Zn", "Ga", "Zn", "As", "As", "As", "Sc", "As", "Ga", "Ga", "As", "Ga", "As", "Ga", "Ga", "As", "As", "Ga", "As", "As", "As", "Ga", "Ga", "As", "Ga", "Ga", "Ga", "Ga", "Ga", "Ga", "As", "As", "As", "As", "Ga", "As", "Ga", "As", "Ga", "As", "Ga", "As", "Ga", "As", "Ga", "As", "Ga", "As", "Ga", "As", "Ga", "As", "Ga", "As", "Ga", "As", "Ga", "As", "Ga", "As", "Ga", "As", "Ga", "As", "Ga", "As", "Ga", "As", "Ga", "As", "Ga", "As", "Ga", "As", "Ga", "As", "Ga", "As", "Ga", "As", "Ga", "As", "Ga", "As", "Ga", "As", "Ga", "As", "Ga", "As", "As", "As", "As", "As", "Ga", "Ga", "Ga", "Ga", "Ga", "Ga", "Ga", "Ga", "As", "As", "As", "As", "As", "Ga", "Ga", "As", "As", "Ga", "As", "Ga", "Sc", "Zn", "Sc", "Sc", "Zn", "Zn", "Zn", "Zn", "Zn", "Zn", "Zn", "Zn", "Zn", "Zn", "Zn", "Zn", "Zn", "Zn", "Zn", "Zn", "Zn", "Zn", "Zn", "Zn", "Zn", "Zn", "Sc", "Sc", "Zn", "Zn", "Zn", "Zn", "Zn", "Zn", "Zn", "Zn", "Zn", "Zn", "Zn", "Zn", "Zn", "Zn", "Zn", "Zn", "Zn", "Zn", "Zn", "Zn", "Zn", "Zn", "Zn", "Zn", "Sc", "Sc", "Zn", "Zn", "Zn", "Zn", "Zn", "Zn"], "cartesian_positions_angstrom": [[-9.876, 5.577, -19.117], [-3.816, 2.731, -19.149], [0.643, 4.058, -18.864], [-5.393, 6.827, -18.834], [-3.439, 5.134, -18.329], [-9.466, 7.954, -18.191], [-5.928, 3.876, -18.125], [-7.151, 9.082, -18.097], [-1.116, 6.308, -18.179], [0.089, 1.172, -18.059], [-4.487, 9.403, -18.083], [1.568, 6.553, -18.072], [-1.596, 3.35, -17.754], [-7.581, 6.206, -17.528], [-3.241, 7.397, -17.278], [2.877, 4.666, -17.017], [-5.074, 5.459, -16.357], [-5.704, 8.065, -16.234], [1.044, 2.829, -16.27], [0.249, 5.225, -16.347], [-10.043, 5.432, -16.131], [-4.105, 2.638, -16.007], [-2.316, 5.343, -15.935], [-8.286, 8.218, -15.87], [-7.377, 3.861, -15.737], [-0.351, 0.942, -15.319], [-0.99, 3.557, -14.88], [-2.188, 7.683, -14.398], [-9.796, 7.239, -14.063], [-2.418, 1.588, -14.084], [2.064, 4.538, -14.092], [-5.941, 7.104, -13.992], [-3.887, 5.732, -14.002], [-7.868, 5.582, -14.028], [0.054, 4.221, -12.19], [-2.002, 8.597, -12.084], [-8.059, 9.983, -12.137], [-6.043, 8.578, -12.016], [-1.974, 2.829, -11.98], [-3.942, 4.31, -11.99], [-8.033, 4.308, -11.936], [-9.982, 8.428, -11.798], [-1.969, 7.112, -10.097], [-2.006, 1.395, -10.009], [-6.011, 7.129, -10.021], [0.004, 5.64, -10.13], [-8.066, 11.274, -10.056], [-10.043, 6.988, -9.902], [-3.995, 5.726, -10.014], [-7.98, 5.676, -9.949], [-1.97, 8.49, -8.045], [-2.007, 2.836, -8.02], [-6.012, 8.511, -8.011], [-10.048, 8.52, -7.992], [-0.012, 4.272, -8.057], [-3.996, 4.275, -8.026], [-8.029, 9.912, -8.014], [-7.994, 4.231, -7.986], [-8.019, 5.671, -6.015], [-6.015, 7.088, -6.015], [-4.01, 5.671, -6.015], [-2.005, 7.088, -6.015], [0.0, 0.0, -6.015], [-10.024, 7.088, -6.015], [0.0, 5.671, -6.015], [-2.005, 1.418, -6.015], [-6.015, 8.506, -4.01], [-8.019, 4.253, -4.01], [-6.015, 2.835, -4.01], [-4.01, 4.253, -4.01], [2.005, 2.835, -4.01], [-8.019, 9.924, -4.01], [-2.005, 2.835, -4.01], [0.0, 4.253, -4.01], [-8.019, 5.671, -2.005], [-6.015, 7.088, -2.005], [-4.01, 5.671, -2.005], [-2.005, 7.088, -2.005], [-12.029, 5.671, -2.005], [-10.024, 7.088, -2.005], [0.0, 5.671, -2.005], [-2.005, 1.418, -2.005], [-6.015, 8.506, 0.0], [-8.019, 4.253, 0.0], [-6.015, 2.835, 0.0], [-4.01, 4.253, 0.0], [2.005, 2.835, 0.0], [-8.019, 9.924, 0.0], [-2.005, 2.835, 0.0], [0.0, 4.253, 0.0], [-8.019, 5.671, 2.005], [-6.015, 7.088, 2.005], [-4.01, 5.671, 2.005], [-2.005, 7.088, 2.005], [0.0, 0.0, 2.005], [-10.024, 7.088, 2.005], [0.0, 5.671, 2.005], [-2.005, 1.418, 2.005], [-6.015, 8.506, 4.01], [-8.019, 4.253, 4.01], [-6.015, 2.835, 4.01], [-4.01, 4.253, 4.01], [-10.024, 8.506, 4.01], [-8.019, 9.924, 4.01], [-2.005, 2.835, 4.01], [0.0, 4.253, 4.01], [-8.019, 5.671, 6.015], [-6.015, 7.088, 6.015], [-4.01, 5.671, 6.015], [-2.005, 7.088, 6.015], [0.0, 0.0, 6.015], [-10.024, 7.088, 6.015], [0.0, 5.671, 6.015], [-2.005, 1.418, 6.015], [-8.007, 4.225, 8.001], [-0.018, 4.204, 8.005], [-8.024, 9.954, 8.017], [-4.008, 4.276, 8.024], [-6.03, 8.518, 8.007], [-1.98, 8.508, 7.999], [-10.01, 8.508, 8.012], [-2.043, 2.804, 8.036], [-8.031, 11.445, 9.973], [-8.013, 5.641, 9.983], [-4.037, 5.707, 10.023], [0.04, 5.522, 10.058], [-1.948, 7.046, 9.978], [-6.046, 7.131, 10.024], [-9.972, 7.106, 10.007], [-2.088, 1.428, 10.057], [-8.144, 10.154, 12.04], [-1.741, 8.409, 11.97], [-6.235, 8.612, 12.026], [-8.116, 4.342, 12.094], [-0.003, 3.988, 12.064], [-9.855, 8.343, 12.165], [-3.996, 4.506, 12.178], [-2.18, 2.716, 12.204], [-4.029, 7.226, 13.19], [-9.087, 6.082, 13.706], [-0.002, 1.617, 13.812], [-6.232, 4.495, 14.076], [-1.296, 7.162, 14.126], [-6.63, 7.509, 14.222], [-0.135, 4.946, 14.274], [-7.236, 10.134, 14.442], [1.22, 7.187, 14.37], [-9.067, 8.296, 15.025], [-3.032, 5.311, 15.008], [2.441, 5.138, 15.35], [-4.747, 9.36, 15.497], [-1.754, 3.394, 15.861], [-2.876, 7.709, 15.918], [-5.114, 6.439, 15.949], [-7.854, 6.178, 15.992], [-4.309, 3.14, 15.92], [-10.445, 6.202, 16.039], [0.826, 3.341, 16.084], [-0.864, 5.808, 16.682], [-6.936, 8.64, 16.718], [-0.731, 1.338, 16.879], [-6.445, 4.3, 17.047], [1.683, 5.155, 18.039], [-4.298, 8.063, 18.07], [-3.586, 5.075, 18.175], [-9.566, 7.892, 18.261], [-0.548, 3.574, 18.171], [-6.535, 6.481, 18.152], [-1.464, 7.932, 18.065], [-7.699, 10.737, 18.009], [-2.862, 2.124, 18.098], [-8.983, 4.95, 18.018], [-0.692, 5.881, 19.386], [-6.794, 8.733, 19.363], [-6.119, 4.375, 19.754], [-0.124, 1.537, 19.878], [-2.702, 7.301, 20.19], [-8.754, 10.175, 20.25], [-5.263, 6.906, 20.284], [0.733, 4.024, 20.326], [-4.267, 2.611, 20.291], [-10.305, 5.468, 20.194], [-1.828, 3.601, 20.34], [-7.847, 6.41, 20.334], [-4.424, 9.371, 20.804], [1.58, 6.523, 20.892], [-3.815, 5.015, 21.198], [-9.808, 7.84, 21.248], [-11.748, 5.942, 22.461], [-5.723, 3.102, 22.416], [-0.987, 5.818, 22.523], [-7.006, 8.675, 22.4], [2.037, 4.386, 22.489], [-3.937, 7.246, 22.433], [-3.05, 2.947, 22.475], [-9.139, 5.696, 22.421], [-0.232, 2.85, 22.507], [-6.233, 5.676, 22.409]]}}], "notes_on_the_results": {"notes": ["the chemical potentials given are in the middle of the range that the two crystals allow; the search could add or remove atoms at those, as if from a reservoir, and the interface energy includes what that gained; had the two crystals been their only source, with pure elements left over, the same cells would give about 1.0 J/m², or less if those elements reacted in turn", "the calculated gap is 0.2 to 0.4 eV narrower than the measured one"]}, "run_times": ["structure search with the learned potential PET-MAD (198 atoms): 868 s on 16 vCPUs (AMD EPYC).", "r²SCAN relaxation in our DFT code (198 atoms): 175 s on 60 vCPUs (AMD EPYC).", "r²SCAN single point in our DFT code (198 atoms): 860 s on 60 vCPUs (AMD EPYC)."]}